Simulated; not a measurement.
{"formula": "Pb2YNpO6", "space_group": "P2_1/c", "property": "Mössbauer parameters", "of": {"nucleus": "237Np"}, "method": {"name": "r²SCAN", "program": "dft", "known_error": "In our tests its isomer shifts missed 6 measured ones by 6 mm/s on average, of a range of 92."}, "notes": ["The parameters are for atoms at rest. They are calculated with harder PAW data than usual. Velocities are for the γ ray of 59.54 keV. They are calculated without the U, on the structure and in the magnetic order that r²SCAN+U gave. The coupling is eQVzz, for the ground level's tabulated quadrupole moment Q of +3886 mb (Stone, IAEA, INDC(NDS)-0833, 2021).", "The isomer shift is against NpAl₂, from the density at the nucleus by a straight line that is fitted to the measured shifts of 6 sites. So few sites, of which only one is in a metal, make the known error itself unsure. The one of Np(VI) was missed by 16 mm/s when it was left out of the fit. We haven't compared this nucleus's calculated couplings with measured ones.", "Spin–orbit coupling is left out, which can move the gradients at and beside Pb and Np. In our tests it moved some heavy elements' by next to nothing, and Bi's in Bi₂Se₃ by over half.", "The gradients are those of the magnetic state, whose order, uneven filling of the orbitals or slight distortion can give a site a gradient or an asymmetry that the structure's symmetry forbids.", "The remaining notes are on the crystal's structure and ground state.", "The ground state's moments on neptunium are the spins alone, without the orbital moments that spin–orbit coupling brings. The real moments on neptunium, and their order, may be quite different, or they may vanish.", "With spin–orbit coupling a gap in r²SCAN+U is usually too narrow, so it needn't be nearer the real one than the gap without.", "r²SCAN+U can choose the wrong magnetic order, or give one to a crystal that really has none."], "caution": "The crystal's structure or ground state is in some doubt; see the notes after the results.", "structure": {"cell": {"a": 5.926, "b": 6.082, "c": 10.672, "beta": 124.61}, "sites": [["Pb", "4e", 0.2492, 0.0467, 0.7274], ["Y", "2a", 0, 0, 0], ["Np", "2d", 0.5, 0, 0.5], ["O", "4e", 0.1621, 0.1771, 0.4816], ["O", "4e", 0.279, 0.721, 0.4649], ["O", "4e", 0.3371, 0.035, 0.2506]], "relaxed_in": "r²SCAN+U (U = 1 eV on Np)", "starting_structure": "a calculated one from the Alexandria database"}, "values": {"sites": {"Np": {"isomer_shift_mm_per_s": -37, "quadrupole_coupling_mm_per_s": null}}}, "ground_state": {"method": "r²SCAN+U", "program": "dft", "energy_above_hull_meV_per_atom": 80, "magnetic_order": "antiferromagnetic"}, "notes_on_the_results": {"notes": ["At Np the calculation gives a quadrupole coupling eQVzz of −50.86 mm/s, from Vzz = −26.0 at 71° to its shortest bond (to O) and η = 0.37, with Vzz in 10²¹ V/m².", "No quadrupole coupling is given as a value, since the f shell may be partly filled, and this calculation can't be relied on for which of its orbitals are filled.", "No hyperfine field is given, since at Np it usually comes mostly from the 5f electrons' orbital moment, which needs spin–orbit coupling.", "The remaining notes are on the crystal's structure and ground state.", "The electrons with a U may settle in several states, and this is the lowest that a search found in this cell.", "The ground state's band edges weren't searched for again with spin–orbit coupling, so its gap with that may be too wide."]}, "run_times": {"this_property": ["r²SCAN single point, 2 runs (40 atoms, spin-polarised): 51 s (60 k-points) and 67 s (16 k-points) on 16 vCPUs.", "r²SCAN single point with electric field gradients (40 atoms, 60 k-points, spin-polarised, 800 eV cutoff): 4.0 min on 16 vCPUs (AMD EPYC).", "Together these used 95 vCPU-minutes."]}}